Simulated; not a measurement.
{"material": "amorphous SiO₂/largely crystalline HfO₂ with an oxide layer of 75% Ti and 25% Ho", "family": "dipole layers between amorphous silica and largely crystalline hafnia", "design": {"dopant": "Ho", "codopant": "Ti", "share": 75}, "added_cations_1e14_per_cm2": {"Ho": 1.81, "Ti": 5.44}, "method": "Learned potentials made this structure. NEP89 quenched the two films, and PET-MAD relaxed them, and then, with every mass set to 25 u, melted the middle of the stack at 5000 K, held it at 3200 K for 4.5 ps, cooled it to 1400 K in 9 ps and then to 100 K, and relaxed it. r²SCAN in our DFT code at 500 eV (PAW, Γ point, dipole correction) then relaxed it for up to 12 steps, towards 0.12 eV/Å. Atoms tagged 0 stayed where the potentials put them, and those tagged 2 moved as one body. The undoped stacks' and crystalline oxides' values were calculated beforehand in our DFT code, with the same PAW files. A threshold shift is the vacuum step of a blank, which is the same stack with a layer of HfO₂, less this stack's. The learned potential is poor for open 4f shells, so it melted Y in place of Ho, and only the DFT relaxation tells the two apart. There Ho is trivalent, with its 4f electrons held in the core, so their levels are left out of the gap.", "check_against_measurements": "This method missed its check: for six elements, differences between mean shifts were 0.32 V off, where 0.25 was allowed and predicting no change gives 0.44. That supports a large change's direction, and not its size. The other quantities are unchecked. No measured shift was compared for Ho. Measured with Ti alone, in other stacks: about +0.25 V for 1 nm of its oxide (Maeng et al., Applied Physics Letters 96, 082905, 2010).", "limits": "There is no silicon channel, gate metal or fixed charge, and the layer was put at the interface by hand. The potentials have no explicit long-range electrostatics. PET-MAD's energies favour large dipoles more than r²SCAN's do, so it probably exaggerates differences between layers. The slab's free faces can set its gap. The melt's height is fixed by an assumed volume for each oxide, which the added thickness mostly repeats.", "note": "This is one small glass. Its step scatters from glass to glass by 0.6 to 1.2 V, depending on the layer, so only the mean of many is a prediction. A state's shares are as our DFT code divides it among the atoms, and another division would give other shares.", "caution": "Some of these results are doubtful; see the notes after them.", "zero_of_the_shifts": "The blank only adds HfO₂ to HfO₂, which should shift nothing, yet its vacuum step lies 0.26 ± 0.05 V from that of the stack with no layer, for an unknown cause. So the zero of these shifts is unsure by about that much, and those from the blank were mostly more negative than the measured ones. This layer's mean shift is negative from the blank and positive from the stack with no layer, so the calculation doesn't show which way it moves a threshold.", "threshold_shift_of_all_cells_V": {"mean": -0.212, "standard_error": 0.063, "cells": 127, "mean_from_the_stack_with_no_layer": 0.057}, "r2SCAN": {"vacuum_step_hafnia_less_silica_eV": -1.847, "slab_gap_eV": 3.146, "highest_filled_state_shares": {"O": 0.96, "Si": 0.02, "Hf": 0.01, "Ti": 0.01, "Ho": 0.01}, "lowest_empty_state_shares": {"O": 0.18, "Si": 0.01, "Hf": 0.01, "Ti": 0.8, "Ho": 0.0}, "threshold_shift_V": 0.897, "largest_force_left_eV_per_angstrom": 0.385, "dopants": {"Ho": {"effective_coordination_number": 4.95, "oxygen_bond_angstrom": 2.239, "share_of_its_oxygens_on_Si": 0.5, "share_of_its_oxygens_on_Hf": 0.3}, "Ti": {"effective_coordination_number": 4.47, "oxygen_bond_angstrom": 1.879, "share_of_its_oxygens_on_Si": 0.43, "share_of_its_oxygens_on_Hf": 0.48}}, "Si_O_Si_bridges": 40, "oxygens_on_one_Si": 16, "O_O_bonds": 0}, "structure_from_the_learned_potentials": {"cell_angstrom": [10.5, 10.5, 29.0], "elements": "O O O O Si O O Si O O O Si O O Si O O Si O O O O O O O O O O Si O Si O Si O O Si O Si O O O O Si O Si O O Si O O Si Si Si O O Si O O O O O Si Si O Si Si O Si Si Si O O O O O O O O O O Hf Hf Hf Hf Hf O Hf O O Hf Hf O O O O O O O O Hf O O O Hf Hf O Hf O O Hf Hf O Hf O O Hf O O O O O O Hf O O Hf Hf Hf O O Hf Hf Hf O Hf O O O O O O O O O Ti O O Ho Ti O O Ti O O O O O O Ti O Ti O O O Ho Ti O", "tags": "01000010101100001000110010110110011101110110101010101000111111100011011021212121222121112212122222112212122111122221211112211211211122221111122111111111111111111111111", "positions_angstrom": [[1.927, 1.31, 7.752], [8.923, 7.844, 12.639], [3.949, 4.829, 5.981], [0.362, 1.265, 5.632], [1.901, 1.433, 6.12], [4.692, 8.739, 5.497], [3.913, 3.857, 16.986], [2.369, 4.428, 6.111], [9.54, 2.349, 11.891], [0.579, 6.617, 7.555], [0.147, 5.528, 14.113], [5.941, 5.034, 12.01], [9.398, 4.539, 7.332], [5.057, 4.369, 8.182], [8.849, 8.543, 6.177], [2.846, 0.21, 5.605], [0.92, 9.576, 12.081], [0.757, 1.27, 8.869], [10.086, 7.746, 5.456], [2.122, 8.178, 5.976], [9.162, 10.347, 11.192], [6.232, 5.151, 15.83], [7.41, 8.107, 5.544], [7.438, 3.297, 8.558], [5.154, 2.212, 9.446], [5.612, 6.641, 6.791], [4.751, 7.888, 9.62], [3.654, 8.368, 12.028], [5.364, 5.053, 6.751], [0.763, 4.411, 11.769], [2.349, 1.41, 13.905], [6.166, 9.104, 7.615], [8.04, 3.655, 7.08], [4.222, 0.854, 17.21], [9.989, 5.753, 9.387], [9.344, 7.313, 9.16], [9.86, 1.13, 8.064], [8.45, 1.14, 11.877], [4.792, 1.296, 11.94], [0.809, 2.506, 9.965], [2.357, 2.89, 5.558], [8.024, 7.236, 10.114], [9.425, 7.643, 17.064], [6.804, 4.389, 6.27], [0.561, 2.816, 11.57], [1.598, 4.3, 7.567], [6.335, 8.222, 11.789], [5.981, 8.136, 6.308], [7.179, 1.428, 10.929], [1.528, 5.65, 5.356], [5.593, 1.16, 10.589], [9.491, 1.085, 6.477], [5.984, 3.559, 9.225], [8.904, 10.156, 6.025], [3.611, 9.394, 7.803], [0.962, 7.053, 6.038], [5.508, 4.13, 13.274], [10.364, 8.251, 9.976], [1.199, 7.042, 12.614], [0.986, 10.468, 9.745], [6.232, 4.202, 10.666], [7.692, 7.313, 11.713], [4.878, 7.69, 11.232], [8.875, 8.168, 7.751], [4.966, 9.235, 8.694], [0.256, 5.11, 8.07], [7.313, 5.853, 12.324], [1.316, 5.423, 12.92], [3.306, 9.262, 6.204], [0.046, 9.634, 10.742], [5.353, 10.283, 9.815], [8.444, 2.309, 6.257], [2.487, 6.568, 23.582], [2.506, 0.029, 20.0], [2.483, 1.319, 23.584], [3.49, 2.348, 14.681], [5.984, 9.008, 23.64], [6.992, 2.365, 15.677], [4.232, 1.358, 21.63], [8.051, 1.225, 18.385], [9.485, 5.197, 22.11], [4.235, 2.611, 23.214], [0.736, 7.86, 23.212], [7.58, 6.09, 19.401], [7.734, 7.861, 23.212], [0.671, 4.402, 18.22], [0.908, 9.816, 19.021], [9.364, 2.958, 19.687], [7.734, 1.361, 21.629], [0.735, 2.61, 23.213], [10.005, 2.7, 17.864], [2.485, 9.008, 23.644], [6.584, 7.995, 19.609], [0.736, 4.082, 21.824], [0.731, 1.359, 21.628], [2.485, 3.76, 23.642], [9.484, 6.565, 23.582], [7.732, 6.61, 21.627], [6.17, 0.205, 19.945], [0.47, 5.192, 16.156], [5.983, 6.567, 23.582], [9.485, 3.756, 23.635], [2.59, 5.137, 20.016], [2.487, 10.447, 22.115], [4.651, 7.585, 19.722], [5.984, 1.318, 23.584], [5.985, 5.197, 22.111], [1.563, 9.396, 17.101], [9.438, 5.696, 20.016], [7.731, 9.74, 18.881], [4.243, 0.899, 19.319], [7.734, 9.334, 21.824], [5.985, 10.447, 22.114], [9.485, 9.005, 23.635], [5.985, 3.759, 23.639], [7.458, 2.422, 19.764], [4.233, 6.608, 21.625], [8.11, 7.167, 17.833], [4.082, 6.441, 18.238], [3.003, 2.498, 18.862], [6.968, 9.746, 17.024], [4.234, 4.081, 21.825], [4.234, 7.859, 23.212], [4.313, 9.169, 18.537], [1.24, 3.398, 16.024], [7.735, 2.611, 23.213], [2.811, 7.782, 17.165], [4.137, 4.245, 18.95], [4.235, 9.332, 21.825], [5.42, 2.715, 19.488], [2.628, 2.22, 16.814], [0.853, 6.011, 19.449], [9.486, 10.446, 22.112], [0.739, 9.333, 21.826], [2.485, 5.196, 22.112], [7.734, 4.083, 21.823], [7.317, 4.22, 18.428], [2.323, 6.171, 16.088], [1.843, 7.878, 19.226], [9.538, 9.963, 19.922], [5.918, 0.083, 14.962], [9.485, 1.314, 23.585], [0.734, 6.608, 21.628], [9.172, 4.144, 16.476], [2.246, 8.9, 13.028], [4.196, 8.466, 15.92], [7.844, 1.046, 13.41], [5.591, 1.946, 13.746], [7.298, 3.98, 16.494], [9.399, 1.272, 16.205], [2.722, 4.998, 13.469], [5.188, 9.88, 16.463], [1.447, 0.99, 15.228], [1.018, 8.694, 14.592], [9.614, 9.208, 17.497], [0.87, 1.165, 17.897], [0.216, 6.801, 17.621], [4.792, 6.114, 11.622], [10.238, 7.531, 13.866], [5.71, 5.485, 20.01], [7.893, 0.523, 15.29], [3.004, 10.484, 13.543], [1.548, 2.066, 12.656], [9.188, 9.749, 14.923], [4.115, 4.91, 15.042], [0.15, 10.33, 15.951], [9.456, 7.097, 15.556]]}, "structure_after_r2SCAN": {"cell_angstrom": [10.5, 10.5, 29.0], "elements": "O O O O Si O O Si O O O Si O O Si O O Si O O O O O O O O O O Si O Si O Si O O Si O Si O O O O Si O Si O O Si O O Si Si Si O O Si O O O O O Si Si O Si Si O Si Si Si O O O O O O O O O O Hf Hf Hf Hf Hf O Hf O O Hf Hf O O O O O O O O Hf O O O Hf Hf O Hf O O Hf Hf O Hf O O Hf O O O O O O Hf O O Hf Hf Hf O O Hf Hf Hf O Hf O O O O O O O O O Ti O O Ho Ti O O Ti O O O O O O Ti O Ti O O O Ho Ti O", "tags": "01000010101100001000110010110110011101110110101010101000111111100011011021212121222121112212122222112212122111122221211112211211211122221111122111111111111111111111111", "positions_angstrom": [[1.927, 1.31, 7.752], [8.838, 7.762, 12.514], [3.949, 4.829, 5.981], [0.362, 1.265, 5.632], [1.901, 1.433, 6.12], [4.692, 8.739, 5.497], [3.802, 3.58, 16.733], [2.369, 4.428, 6.111], [9.497, 2.374, 11.736], [0.579, 6.617, 7.555], [0.056, 5.394, 14.072], [5.837, 4.943, 11.989], [9.398, 4.539, 7.332], [5.057, 4.369, 8.182], [8.849, 8.543, 6.177], [2.846, 0.21, 5.605], [0.863, 9.455, 12.068], [0.757, 1.27, 8.869], [10.086, 7.746, 5.456], [2.122, 8.178, 5.976], [9.143, 10.338, 11.166], [6.192, 5.189, 15.918], [7.41, 8.107, 5.544], [7.438, 3.297, 8.558], [5.143, 2.118, 9.289], [5.612, 6.641, 6.791], [4.758, 7.814, 9.515], [3.519, 8.207, 11.86], [5.364, 5.053, 6.751], [0.864, 4.277, 11.816], [2.224, 1.072, 13.735], [6.166, 9.104, 7.615], [8.04, 3.655, 7.08], [3.989, 0.39, 17.001], [10.001, 5.74, 9.395], [9.325, 7.285, 9.134], [9.86, 1.13, 8.064], [8.407, 1.176, 11.693], [4.787, 1.384, 11.87], [0.829, 2.54, 9.896], [2.357, 2.89, 5.558], [7.968, 7.172, 10.034], [9.123, 7.392, 16.927], [6.804, 4.389, 6.27], [0.562, 2.732, 11.499], [1.598, 4.3, 7.567], [6.232, 8.108, 11.736], [5.981, 8.136, 6.308], [7.164, 1.368, 10.71], [1.528, 5.65, 5.356], [5.555, 1.147, 10.512], [9.491, 1.085, 6.477], [5.957, 3.495, 9.189], [8.904, 10.156, 6.025], [3.611, 9.394, 7.803], [0.962, 7.053, 6.038], [5.397, 4.168, 13.337], [10.327, 8.239, 9.948], [1.138, 6.891, 12.581], [0.97, 10.489, 9.783], [6.105, 4.01, 10.703], [7.597, 7.217, 11.618], [4.803, 7.577, 11.115], [8.875, 8.168, 7.751], [4.966, 9.235, 8.694], [0.256, 5.11, 8.07], [7.235, 5.753, 12.227], [1.323, 5.314, 12.968], [3.306, 9.262, 6.204], [0.014, 9.609, 10.72], [5.252, 10.209, 9.896], [8.444, 2.309, 6.257], [2.155, 6.083, 23.412], [2.176, -0.332, 19.83], [2.151, 0.833, 23.415], [3.321, 2.017, 14.522], [5.653, 8.523, 23.47], [6.813, 2.306, 15.496], [3.9, 0.873, 21.46], [7.444, 0.619, 18.176], [9.153, 4.712, 21.94], [3.903, 2.126, 23.044], [0.404, 7.375, 23.042], [7.274, 5.699, 19.282], [7.402, 7.376, 23.042], [0.515, 4.113, 18.102], [0.552, 9.504, 18.864], [9.083, 2.394, 19.359], [7.402, 0.876, 21.46], [0.403, 2.125, 23.043], [9.944, 2.447, 17.621], [2.154, 8.523, 23.474], [6.181, 7.518, 19.579], [0.404, 3.597, 21.654], [0.399, 0.874, 21.458], [2.153, 3.274, 23.472], [9.152, 6.08, 23.412], [7.4, 6.125, 21.457], [5.742, -0.345, 19.835], [0.347, 4.921, 16.055], [5.651, 6.082, 23.412], [9.153, 3.271, 23.465], [2.328, 4.803, 19.845], [2.155, 9.962, 21.945], [4.284, 7.104, 19.608], [5.653, 0.833, 23.415], [5.653, 4.712, 21.941], [1.305, 9.088, 16.954], [9.126, 5.228, 19.85], [7.328, 9.193, 18.761], [3.936, 0.452, 19.125], [7.402, 8.848, 21.654], [5.653, 9.962, 21.944], [9.154, 8.52, 23.466], [5.654, 3.274, 23.469], [7.173, 1.936, 19.516], [3.901, 6.123, 21.455], [7.906, 7.064, 17.941], [3.871, 6.043, 18.016], [2.757, 2.136, 18.574], [6.381, 8.988, 17.008], [3.903, 3.596, 21.655], [3.902, 7.374, 23.042], [3.878, 8.7, 18.459], [1.004, 3.059, 15.98], [7.403, 2.126, 23.043], [2.612, 7.614, 17.09], [3.875, 3.857, 18.766], [3.903, 8.846, 21.656], [5.132, 2.275, 19.302], [2.554, 1.935, 16.524], [0.549, 5.7, 19.314], [9.154, 9.961, 21.942], [0.407, 8.848, 21.656], [2.153, 4.711, 21.942], [7.402, 3.598, 21.653], [7.07, 3.841, 18.306], [2.088, 5.947, 16.113], [1.471, 7.54, 19.068], [9.18, 9.512, 19.766], [5.962, -0.054, 14.816], [9.153, 0.829, 23.415], [0.402, 6.122, 21.458], [9.006, 3.971, 16.373], [2.138, 8.62, 12.938], [3.977, 8.018, 15.642], [7.753, 1.159, 13.203], [5.39, 2.002, 13.74], [7.163, 3.841, 16.399], [9.228, 1.155, 16.044], [2.7, 4.941, 13.622], [5.003, 9.53, 16.086], [1.268, 0.71, 15.036], [0.777, 8.505, 14.529], [9.355, 8.971, 17.263], [0.591, 0.757, 17.685], [-0.176, 6.438, 17.464], [4.713, 6.003, 11.501], [10.028, 7.364, 13.828], [5.398, 5.013, 19.854], [7.817, 0.534, 14.948], [2.974, 10.171, 13.5], [1.469, 1.785, 12.496], [8.998, 9.669, 14.698], [4.092, 5.258, 15.234], [-0.037, 10.111, 15.836], [9.026, 6.974, 15.387]]}, "notes_on_the_results": {"known_limit": "Where our DFT code holds a lanthanide's 4f shell in the core, it uses pslibrary's PAW files with an added f projector. That projector was set by agreement with VASP, so a repeat in VASP isn't wholly independent. "}, "run_times": ["melt and quench of 2 cells with the learned potential PET-MAD, 64 runs (167 atoms): 1,998 to 6,622 s each on 4 vCPUs (AMD EPYC, Intel Xeon).", "r²SCAN relaxation in our DFT code, 128 runs (167 atoms): 124 to 1,223 s each on 16 vCPUs (AMD EPYC, Intel Xeon).", "HSE06 single point in our DFT code, 4 runs (167 atoms): 518 to 1,206 s each on 16 vCPUs (AMD EPYC, Intel Xeon)."]}